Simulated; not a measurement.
{"formula": "YRuCu", "space_group": "Cmcm", "property": "plasma frequency and Fermi velocity", "method": {"name": "r²SCAN", "program": "The DFT code and BoltzTraP2 26.3.1", "known_error": "In our tests on 28 metals, its plasma frequencies missed the measured ones by 13% in the median and were mostly too high, most of all in the magnets Fe and FeSn, at 1.7 and 2.6 times the measured."}, "notes": ["BoltzTraP2 interpolated the bands from 2213 irreducible k-points. The sums over the Fermi surface are at 300 K, without spin–orbit coupling. The plasma frequency is Drude's, unscreened. All electrons are taken to have one mean free path λ, which isn't calculated. Correlations that make electrons heavier are left out."], "structure": {"cell": {"a": 4.338, "b": 9.512, "c": 5.125}, "sites": [["Y", "4c", 0, 0.2918, 0.25], ["Ru", "4a", 0, 0, 0], ["Cu", "4c", 0, 0.5753, 0.25]], "relaxed_in": "r²SCAN", "starting_structure": "a calculated one from the Alexandria database"}, "values": {"plasma_frequency_eV": 4.35, "rms_fermi_velocity_1e5_m_per_s": 4.54, "resistivity_times_mean_free_path_1e-16_ohm_m2": 12.6, "lowest_plasma_frequency_eV": 3.7, "highest_plasma_frequency_eV": 5.29, "resistivity_times_mean_free_path_along_best_axis_1e-16_ohm_m2": 9.03, "resistivity_times_mean_free_path_along_worst_axis_1e-16_ohm_m2": 16.2}, "ground_state": {"method": "r²SCAN", "program": "dft", "energy_above_hull_meV_per_atom": 69, "magnetic_order": "none"}, "notes_on_the_results": {"notes": ["The plasma frequency is 5.29 eV along c, 3.90 along a and 3.70 along b, with a root mean square of 4.35. On their own k-mesh, these sums have 0.62 states per eV and atom at the Fermi level.", "The resistivity times λ is 9.03 × 10⁻¹⁶ Ω m² along c, 15.2 along b and 16.2 along a, with a harmonic mean of 12.6.", "The remaining notes are on the crystal's structure and ground state.", "The crystal lies 69 meV per atom above another structure of this formula, one from Alexandria in space group Imma."]}, "run_times": {"this_property": ["r²SCAN single point with band energies (6 atoms, 384 k-points, bands at 136 k-points): 24 s on 4 vCPUs (Intel Xeon).", "r²SCAN single point with band energies, 7 runs (6 atoms, 384 k-points): from 6 s (bands at 320 k-points) to 20 s (bands at 1,106 k-points) on 16 vCPUs, summing to 80 s.", "BoltzTraP2, band interpolation and Boltzmann transport, 4 runs (6 atoms, 5 bands): from 5 s (136 irreducible k-points) to 39 s (2,213 irreducible k-points) on 4 vCPUs (AMD EPYC), summing to 58 s.", "Together these used 27 vCPU-minutes."]}}